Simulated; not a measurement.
{"formula": "Ba2Cd2Sb3", "space_group": "C2/m", "property": "electric field gradients and quadrupole couplings", "method": {"name": "r²SCAN+rVV10", "program": "dft", "known_error": "In our tests on 74 crystals, 83 quadrupole couplings of various elements lay typically 10% from the measured ones, and within 25% four times in five, though small ones can be far off."}, "notes": ["The gradients are for atoms at rest. Vzz is the tensor's principal value of largest size. A coupling is the size of eQVzz/h, for the isotope's tabulated quadrupole moment Q (Stone, IAEA, INDC(NDS)-0833, 2021). A site's number counts its element's sites in the structure's order.", "Spin–orbit coupling is left out, which can move the gradients at and beside Sb. In our tests it moved some heavy elements' by next to nothing, and Bi's in Bi₂Se₃ by over half."], "caution": "The crystal's structure or ground state is in some doubt; see the notes after the results.", "values": {"sites": {"Ba1": {"Vzz_1e21_V_per_m2": 3.02, "asymmetry": 0.29, "isotope": "137Ba", "quadrupole_coupling_size_MHz": 17.2, "highest_NQR_line_MHz": 8.73}, "Ba2": {"Vzz_1e21_V_per_m2": 2.37, "asymmetry": 0.21, "isotope": "137Ba", "quadrupole_coupling_size_MHz": 13.5, "highest_NQR_line_MHz": 6.8}, "Cd1": {"Vzz_1e21_V_per_m2": 5.43, "asymmetry": 0.37}, "Cd2": {"Vzz_1e21_V_per_m2": 2.53, "asymmetry": 0.51}, "Sb1": {"Vzz_1e21_V_per_m2": -7.53, "asymmetry": 0.51, "Vzz_axis": "towards a neighbouring Cd", "isotope": "121Sb", "quadrupole_coupling_size_MHz": 98.9, "highest_NQR_line_MHz": 28.3}, "Sb2": {"Vzz_1e21_V_per_m2": -10.5, "asymmetry": 0.63, "Vzz_axis": "at 66° to its shortest bond (to Cd)", "isotope": "121Sb", "quadrupole_coupling_size_MHz": 138, "highest_NQR_line_MHz": 38.9}, "Sb3": {"Vzz_1e21_V_per_m2": 37.9, "asymmetry": 0.71, "Vzz_axis": "towards a neighbouring Sb", "isotope": "121Sb", "quadrupole_coupling_size_MHz": 498, "highest_NQR_line_MHz": 138}}}, "structure": {"cell": {"a": 18.131, "b": 4.846, "c": 13.45, "beta": 126.84}, "sites": [["Ba", "4i", 0.1018, 0, 0.4439], ["Ba", "4i", 0.2359, 0, 0.8372], ["Cd", "4i", 0.0908, 0, 0.1529], ["Cd", "4i", 0.4581, 0, 0.1897], ["Sb", "4i", 0.1126, 0, 0.9572], ["Sb", "4i", 0.3454, 0, 0.6971], ["Sb", "4i", 0.4193, 0, 0.375]], "relaxed_in": "r²SCAN+rVV10", "starting_structure": "a measured one from the Crystallography Open Database"}, "ground_state": {"method": "r²SCAN+rVV10", "program": "dft", "energy_above_hull_meV_per_atom": 0, "magnetic_order": "none"}, "notes_on_the_results": {"notes": ["By Löwdin's projections, Sb1's p orbital along the axis of Vzz holds 1.49 electrons, and the two across it 1.42 each on average; Sb2's p orbital along the axis of Vzz holds 1.43 electrons, and the two across it 1.40 each on average; Sb3's p orbital along the axis of Vzz holds 0.97 electrons, and the two across it 1.42 each on average. These counts move charge from anions to cations, so they compare only between sites with like neighbours, and to about 0.03 electron. In our tests such counts followed large changes of a gradient, but not always those of about 10%.", "The remaining notes are on the crystal's structure and ground state.", "In r²SCAN+rVV10, a gap as narrow as this crystal's is often half the real one, or less."]}, "run_times": {"this_property": ["r²SCAN+rVV10 single point with electric field gradients (14 atoms, 80 k-points): 15 s on 16 vCPUs (AMD EPYC).", "r²SCAN+rVV10 single point (14 atoms, 80 k-points): 22 s on 16 vCPUs (AMD EPYC).", "Together these used 9.9 vCPU-minutes."]}}